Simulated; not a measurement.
{"formula": "HoMn4Al8", "space_group": "I4/mmm", "property": "dilute substitutional solute", "of": {"solute": "In"}, "method": {"name": "r²SCAN supercell, relaxed in a fixed cell and corrected for its strain", "program": "our DFT code", "known_error": "In pure non-magnetic metals, plain r²SCAN missed 22 measured heats of solution by 0.13 eV on average and up to 0.5, 32 changes of volume by 0.6 Å³ and up to 3.8, with transition metals' the worst, and 18 bindings with a vacancy by 0.07 eV and up to 0.2, and all three heats at saturation were 0.3 to 0.7 eV too high; no compound was checked; no magnet was checked in this functional."}, "notes": ["One atom of In took the place of one of Al or Mn or Ho in an antiferromagnetic supercell of 52 atoms that repeats every 10.2 Å, and the atoms were relaxed in the fixed cell. Each of four unlike sites was calculated.", "No site between the atoms was calculated. Each cell was relaxed again after the In had been pushed 0.3 Å off its place, so that no symmetry could hold it. That gained no more than 0.02 eV. A lower form may still have been missed. Zero-point motion and the entropy of vibrations are left out. The 4f electrons of Ho are held in the core, so their moments are left out, and their number can't change.", "An element's sites are numbered in the order in which the structure lists them.", "The remaining notes are on the crystal's structure and ground state.", "Ho is calculated as trivalent, with its 4f electrons held in the core, so their moment and levels are left out. Its PAW file is pslibrary's, regenerated with an added f projector that was set by agreement with VASP.", "A non-collinear magnetic order, of which none was calculated, may be lower.", "r²SCAN can give a metal moments that are too large, or that the real one lacks, and can choose the wrong order."], "caution": "The crystal's structure or ground state is in some doubt; see the notes after the results.", "values": {"replaces": "Al", "site": ["Al", "8i", 0.3417, 0, 0], "heat_of_solution_from_its_element_eV": 0.46, "chemical_potential_of_the_replaced_atom_for_that_heat_from_its_element_eV": -0.23, "heat_of_solution_at_saturation_eV": 0.69, "change_of_volume_Å3_per_solute_atom": 7.7}, "structure": {"cell": {"a": 8.874, "c": 5.08}, "sites": [["Ho", "2a", 0, 0, 0], ["Mn", "8f", 0.25, 0.25, 0.25], ["Al", "8i", 0.3417, 0, 0], ["Al", "8j", 0.2793, 0.5, 0]], "relaxed_in": "r²SCAN", "starting_structure": "a calculated one from the Materials Project"}, "ground_state": {"method": "r²SCAN", "program": "our DFT code", "energy_above_hull_meV_per_atom": 0, "magnetic_order_without_4f_moments": "antiferromagnetic"}, "notes_on_the_results": {"notes": ["Its heat of solution on Al1 is 0.46 eV, counted from tetragonal In (space group I4/mmm). That is for the growth of the host that favours the solute most, with a chemical potential, counted from the element at 0 K, of −0.23 eV for Al, in equilibrium with solid HoAl₂ from the Materials Project and solid MnAl from the Materials Project. The heat would be 0.78 eV on Al2, 1.15 eV on Mn and 1.26 eV on Ho, in the growth that favours each. So those differences needn't be site preferences. The In prefers the site of Al1 to that of Mn by 0.87 eV where the host is grown poorest in Al, and the site of Al1 to that of Mn by 0.57 eV where it is poorest in Mn or Ho. At saturation the heat on Al1 is 0.69 eV, with chemical potentials, counted from the elements at 0 K, of −0.16 eV for In and −0.16 eV for Al, in equilibrium with solid Mn₃Al₅ from Alexandria, solid MnAl from the Materials Project and solid HoIn₃ from the Materials Project. That heat depends on how stable solid Mn₃Al₅ really is, for which only a predicted structure was used. The higher the heat at saturation, the less dissolves.", "With the In on Al1, relaxing moves the nearest atoms: 4 Mn by 0.05 Å outwards; 5 Al by 0.05 Å outwards; 1 Ho by 0.04 Å outwards. The In ends 0.03 Å off the site, and as nearest neighbours has 4 Mn at 2.75 Å, 9 Al at 2.82 to 3.24 Å and 1 Ho at 3.10 Å. By the cell's stress and the host's bulk modulus, each atom of In would swell the crystal by 7.7 Å³, or 50% of a mean atom's volume. For the fixed cell's strain, 0.01 eV has been taken off its energy there. The In has next to no moment.", "On Al2 the In would change the volume by +9.1 Å³, and has 4 Mn at 2.64 Å and 6 Al at 2.79 to 2.96 Å. On Mn it would change the volume by +13.7 Å³, and has 2 Mn at 2.60 Å and 8 Al at 2.69 to 2.84 Å. On Ho it would change the volume by −0.1 Å³, and has 12 Al at 2.99 to 3.22 Å and 8 Mn at 3.39 Å.", "The remaining notes are on the crystal's structure and ground state.", "Against the structure on which the magnetic orders were first compared, the lowest one's relaxation strains the crystal by up to 2.3% and shifts atoms by up to 0.04 Å."]}, "run_times": {"this_property": ["Choice of a supercell: 3 s on 16 vCPUs (AMD EPYC).", "Our DFT code, r²SCAN single point, 7 runs (spin-polarised): from 39 s (26 atoms, 384 k-points) to 6.2 min (52 atoms, 192 k-points) on 16 vCPUs (Intel Xeon), summing to 22 min.", "Our DFT code, r²SCAN relaxation in a fixed cell, 12 runs (52 atoms, 3×3×3 k-mesh, spin-polarised): from 26 s (4 steps) to 4.0 min (5 steps) on 16 vCPUs, summing to 20 min.", "Together these used 11 vCPU-hours.", "Its runs, timed or not, include those on the perfect crystal, but not any shared ones behind its elements' energies and its competing phases."]}}